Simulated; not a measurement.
{"formula": "Ba2Pd4In3Bi", "space_group": "P-4m2", "property": "electric field gradients and quadrupole couplings", "method": {"name": "r²SCAN", "program": "our DFT code", "known_error": "In our tests on 74 crystals, 83 quadrupole couplings of various elements lay typically 10% from the measured ones, and within 25% four times in five, though small ones can be far off."}, "notes": ["The gradients are for atoms at rest. Vzz is the tensor's principal value of largest size. A coupling is the size of eQVzz/h, for the isotope's tabulated quadrupole moment Q (Stone, IAEA, INDC(NDS)-0833, 2021, and for Bi arXiv:2503.19488). A site's number counts its element's sites in the structure's order. The gradients are calculated with harder PAW data than usual, which can change the gradients at elements other than Bi by about a tenth.", "Spin–orbit coupling is left out, which can move the gradients at and beside In and Bi. In our tests it moved some heavy elements' by next to nothing, and Bi's in Bi₂Se₃ by over half."], "caution": "Some of these results are doubtful; see the notes after them.", "values": {"sites": {"Ba": {"Vzz_1e21_V_per_m2": -1.21, "asymmetry": 0.09, "isotope": "137Ba", "quadrupole_coupling_size_MHz": 6.91, "highest_NQR_line_MHz": 3.46}, "Pd1": {"Vzz_1e21_V_per_m2": 7.64, "asymmetry": 0.0, "isotope": "105Pd", "quadrupole_coupling_size_MHz": 122, "highest_NQR_line_MHz": 36.6}, "Pd2": {"Vzz_1e21_V_per_m2": 7.93, "asymmetry": 0.0, "isotope": "105Pd", "quadrupole_coupling_size_MHz": 127, "highest_NQR_line_MHz": 38.0}, "Pd3": {"Vzz_1e21_V_per_m2": 5.02, "asymmetry": 0.18, "isotope": "105Pd", "quadrupole_coupling_size_MHz": 80.2, "highest_NQR_line_MHz": 23.9}, "In1": {"Vzz_1e21_V_per_m2": -3.69, "asymmetry": 0.0, "isotope": "115In", "quadrupole_coupling_size_MHz": 68.8, "highest_NQR_line_MHz": 11.5}, "In2": {"Vzz_1e21_V_per_m2": -5.56, "asymmetry": 0.16, "isotope": "115In", "quadrupole_coupling_size_MHz": 104, "highest_NQR_line_MHz": 17.3}, "Bi": {"Vzz_1e21_V_per_m2": -31.2, "asymmetry": 0.0, "Vzz_axis": "along c", "isotope": "209Bi", "quadrupole_coupling_size_MHz": 318, "highest_NQR_line_MHz": 53.0}}}, "structure": {"cell": {"a": 4.859, "c": 10.67}, "sites": [["Ba", "2g", 0, 0.5, 0.2393], ["Pd", "1a", 0, 0, 0], ["Pd", "1b", 0.5, 0.5, 0], ["Pd", "2g", 0, 0.5, 0.6308], ["In", "1c", 0.5, 0.5, 0.5], ["In", "2g", 0, 0.5, 0.8856], ["Bi", "1d", 0, 0, 0.5]], "relaxed_in": "r²SCAN", "starting_structure": "a calculated one from the Alexandria database"}, "ground_state": {"method": "r²SCAN", "program": "our DFT code", "energy_above_hull_meV_per_atom": 92, "magnetic_order": "none"}, "notes_on_the_results": {"notes": ["By Löwdin's projections, Bi's p orbital along the axis of Vzz holds 1.18 electrons, and the two across it 1.05 each on average. These counts move charge from anions to cations, so they compare only between sites with like neighbours, and to about 0.03 electron. In our tests an imbalance of under 0.2 electron followed the gradient poorly.", "The gradient at Pd1, Pd2 and Pd3 is what is left of large parts that cancel. In our repeats of gradients over 0.3 × 10²¹ V/m² that passed our other checks, our DFT code's and VASP's sizes differed by over a quarter at 3 of 36 sites of Pd and 12 of 55 of Pt.", "At Ba, Pd1, Pd2, Pd3, In1 and In2, a coarser mesh of k-points may change the gradient by up to a quarter, or by 0.04 × 10²¹ V/m² where it is small."]}, "run_times": {"this_property": ["Our DFT code, r²SCAN single point with electric field gradients (10 atoms, 1,568 k-points, 800 eV cutoff): 83 s on 16 vCPUs (AMD EPYC).", "Our DFT code, r²SCAN single point with electric field gradients (10 atoms, 726 k-points, 800 eV cutoff): 2.9 min on 4 vCPUs (AMD EPYC).", "Our DFT code, r²SCAN single point (10 atoms, 384 k-points): 45 s on 4 vCPUs (AMD EPYC).", "Together these used 37 vCPU-minutes."]}}